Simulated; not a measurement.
{"formula": "La5Rh2Ga", "space_group": "I4/mcm", "property": "magnetic ground state among collinear orders", "method": {"name": "r²SCAN", "program": "dft", "known_error": "On metals with no moment on V to Ni or in an f shell in our tests, it told rightly whether a magnet has a net moment or is an antiferromagnet in 4 of 7, gave moments to 7 of 18 that have no magnetic order, and made weak magnets' moments several times too large. Its competing phases and elements may have used any of our builds. Put on one zero, their energies agreed within 0.13 meV per atom in nine of ten, but about one magnetic run in fifty ended in another state."}, "notes": ["The moments are spins alone, and a site's is that within a sphere whose radius is about 0.4 of its atom's shortest bond.", "A label such as La2 counts that element's sites, in the structure's order."], "caution": "Some of these results are doubtful; see the notes after them.", "values": {"magnetic_order": "ferromagnetic", "kind_of_order_is_decided_in_this_method": true, "net_moment_μB_per_formula_unit": 1.23, "magnetisation_T": 0.064, "site_moments_μB": {"La2": 0.09}, "spin_polarisation_at_fermi_level_percent": -14, "list_of_orders": [{"order": "parallel spins", "energy_meV_per_magnetic_atom": 0}, {"order": "no moments", "energy_meV_per_magnetic_atom": 7.5}]}, "structure": {"cell": {"a": 8.029, "c": 13.814}, "sites": [["La", "4c", 0, 0, 0], ["La", "16l", 0.1644, 0.6644, 0.1382], ["Rh", "8h", 0.3648, 0.8648, 0], ["Ga", "4a", 0, 0, 0.25]], "relaxed_in": "r²SCAN", "starting_structure": "a calculated one from the Alexandria database"}, "ground_state": {"method": "r²SCAN", "program": "dft", "energy_above_hull_meV_per_atom": 21}, "notes_on_the_results": {"notes": ["By their coarse meshes of k-points, the list's energies can be several meV off.", "The polarisation is averaged over about 0.1 eV, and is negative since it favours the minority spin.", "In a separate calculation of its elastic constants at 0 K, a strain lowered the structure's energy, so it came out mechanically unstable. These values are for it undistorted.", "DFT often gives a metal weak moments that the real one lacks, so this one's may not be real.", "This is the lowest state found from eight collinear starts. The list's distances and energies, per magnetic atom, are from rougher runs with fewer k-points, on the structure relaxed from parallel spins. With the full k-points, and relaxed only where that promised a gain, the best other state lies 7.7 meV per magnetic atom higher. Most of the moment lies outside the spheres of the atoms that count as magnetic, so these energies aren't couplings between those atoms' spins. The atoms that count as magnetic here are 4/5 of the La."]}}